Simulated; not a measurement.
{"formula": "Ru0.5Fe0.5Si", "space_group": "Pm-3m", "property": "random alloy", "of": {"alloy": "Ru1-xFexSi", "x": 0.5}, "method": {"name": "r²SCAN on a special quasirandom cell of 60 atoms, at 0 K and without the entropy of mixing", "program": "The DFT code, and icet 4.0 for the arrangement", "known_error": "We have no test on such alloys, and in our tests on eight alloys of two metals, the mixing energy missed the measured or fitted one by 17 meV per atom on average, and by 48 in Cu–Au."}, "notes": ["Neither end member was found to have moments, and the cell was calculated without spin.", "The distances are means over each shared site's 8 nearest atoms.", "The formation energy is relative to ferromagnetic bcc Fe, hcp Ru and diamond Si.", "r²SCAN puts the magnetic metals Cr, Fe and Co too low in energy beside many of their compounds, so one that has been made can seem unstable, most of all where that element is among its competing phases. In our tests, the formation energies of CoSb, Co₂P, Zr₂Co, HfCo₂, FeGe, FeSi and Cr₃Si lay about 0.1 to 0.2 eV per atom above measured ones, but those of Pt's alloys with Cr or Fe (CrPt₃, FePt, FePt₃ and Fe₃Pt) lay about as far below."], "structure": {"cell": {"a": 2.832}, "sites": [[{"Ru": 0.5, "Fe": 0.5}, "1a", 0, 0, 0], ["Si", "1b", 0.5, 0.5, 0.5]], "relaxed_in": "r²SCAN", "starting_structure": "one between the relaxed RuSi and FeSi, both begun in the structure of RuSi, which is a calculated one from the Materials Project"}, "values": {"mixing_energy_meV_per_atom": 50.7, "interaction_parameter_eV_per_shared_site": 0.406, "formation_energy_eV_per_atom": -0.409, "density_g_per_cm3": 7.79, "volume_Å3_per_atom": 11.36, "volume_above_vegards_law_percent": 1.3, "mean_nearest_neighbour_distances_Å": {"Ru–Si": 2.48, "Fe–Si": 2.43}}, "ground_state": {"method": "r²SCAN", "program": "dft", "energy_above_hull_meV_per_atom": 70}, "notes_on_the_results": {"notes": ["Among measured and predicted phases the hull is of Ru2Si3 (Pbcn), Fe3Si (Pm-3n) and FeSi (P2_13), and lies 19 meV per atom below the end members in this structure, from which the mixing energy is taken.", "The mixing energy takes the end members on the cell's own k-points, and would be 50.6 meV per atom with them on their usual meshes. In our tests on small cells of metals, the k-points left errors of up to 4 meV per atom in the mixing energy.", "The structure is the supercell's average, in RuSi's symmetry, and the atoms lie up to 0.13 Å from its sites. A learned potential took the relaxation's first steps, and DFT finished it.", "The Fe₃Si on the hull lies 15 meV per atom below a measured form, which is in space group Fm-3m (COD 9015475).", "Another structure of this formula, one built by analogy in space group Fm-3m, lies 17 meV per atom above the crystal."]}, "run_times": {"this_property": ["r²SCAN single point, 4 runs (2 atoms): from 3 s (500 k-points, spin-polarised) to 3 s (2,000 k-points, spin-polarised, light settings) on 4 vCPUs (AMD EPYC), summing to 12 s.", "r²SCAN relaxation, 2 runs (2 atoms, 4 steps): 5 s (3,456 k-points) and 5 s (8,788 k-points) on 4 vCPUs (AMD EPYC).", "r²SCAN single point with band energies (2 atoms, 2,048 k-points, bands at 288 k-points): 5 s on 4 vCPUs (AMD EPYC).", "The learned potential PET-OMat, first guess at the structure, which DFT may not use (2 atoms): 7 s on 4 vCPUs (AMD EPYC).", "r²SCAN single point, 19 runs: from 3 s (2 atoms, 500 k-points, spin-polarised) to 43 s (2 atoms, 4,500 k-points) on 4 vCPUs (Intel Xeon), summing to 3.0 min.", "r²SCAN single point (60 atoms, 150 k-points): 3.6 min on 16 vCPUs (Intel Xeon).", "r²SCAN relaxation, 4 runs: from 5 s (2 atoms, 4,394 k-points, 6 steps) to 12 s (4 atoms, 9×9×9 k-mesh, spin-polarised, 7 steps) on 4 vCPUs (Intel Xeon), summing to 35 s.", "r²SCAN relaxation (60 atoms, 72 k-points, 4 steps): 3.0 min on 16 vCPUs (Intel Xeon).", "r²SCAN single point with band energies, 4 runs (2 atoms, 2,000 k-points): from 5 s (bands at 9 k-points) to 9 s (bands at 1,017 k-points) on 4 vCPUs (Intel Xeon), summing to 27 s.", "The learned potential PET-MAD, relaxations of the shaken end members, with the choice of their supercell (60 atoms): 20 s on 4 vCPUs (AMD EPYC).", "icet and the learned potential PET-MAD, search for a special quasirandom structure, and its relaxation to start DFT from (60 atoms): 17 s on 4 vCPUs (AMD EPYC).", "Together these used 2.1 vCPU-hours.", "Its runs, timed or not, include those on its pure end members."]}}